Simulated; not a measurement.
{"material": "amorphous SiO₂/largely crystalline HfO₂ with an oxide layer of 50% Al and 50% W", "family": "dipole layers between amorphous silica and largely crystalline hafnia", "design": {"dopant": "Al", "codopant": "W", "share": 50}, "added_cations_1e14_per_cm2": {"Al": 3.63, "W": 3.63}, "method": "Learned potentials made this structure. NEP89 quenched the two films, and PET-MAD relaxed them, and then, with every mass set to 25 u, melted the middle of the stack at 5000 K, held it at 3200 K for 4.5 ps, cooled it to 1400 K in 9 ps and then to 100 K, and relaxed it. r²SCAN at 500 eV (PAW, Γ point, dipole correction) then relaxed it for up to 12 steps, towards 0.12 eV/Å. Atoms tagged 0 stayed where the potentials put them, and those tagged 2 moved as one body. The undoped stacks' and crystalline oxides' values were calculated beforehand in the DFT code, with the same PAW files. A threshold shift is the vacuum step of a blank, which is the same stack with a layer of HfO₂, less this stack's.", "check_against_measurements": "This method missed its check: for six elements, differences between mean shifts were 0.32 V off, where 0.25 was allowed and predicting no change gives 0.44. That supports a large change's direction, and not its size. The other quantities are unchecked. Measured with Al alone, in other stacks: +40 mV for each 10¹⁴/cm² (Suarez-Segovia et al., IEEE Electron Device Letters), and +0.12 V for 0.56 nm of its oxide (Zheng et al., IEEE Transactions on Electron Devices, 2022). No measured shift was compared for W.", "limits": "There is no silicon channel, gate metal or fixed charge, and the layer was put at the interface by hand. The potentials have no explicit long-range electrostatics. PET-MAD's energies favour large dipoles more than r²SCAN's do, so it probably exaggerates differences between layers. The slab's free faces can set its gap. The melt's height is fixed by an assumed volume for each oxide, which the added thickness mostly repeats.", "note": "This is one small glass. Its step scatters from glass to glass by 0.6 to 1.2 V, depending on the layer, so only the mean of many is a prediction. A state's shares are as the DFT code divides it among the atoms, and another division would give other shares.", "zero_of_the_shifts": "The blank only adds HfO₂ to HfO₂, which should shift nothing, yet its vacuum step lies 0.26 ± 0.05 V from that of the stack with no layer, for an unknown cause. So the zero of these shifts is unsure by about that much, and those from the blank were mostly more negative than the measured ones.", "threshold_shift_of_all_cells_V": {"mean": 0.095, "standard_error": 0.073, "cells": 124, "mean_from_the_stack_with_no_layer": 0.362}, "left_out_of_the_mean_because": "the gap was under 0.2 eV", "r2SCAN": {"vacuum_step_hafnia_less_silica_eV": -3.417, "slab_gap_eV": 0.046, "highest_filled_state_shares": {"O": 0.94, "Si": 0.06, "Hf": 0.0, "Al": 0.0, "W": 0.0}, "lowest_empty_state_shares": {"O": 0.39, "Si": 0.0, "Hf": 0.06, "Al": 0.01, "W": 0.54}, "threshold_shift_V": 1.511, "largest_force_left_eV_per_angstrom": 0.101, "dopants": {"Al": {"effective_coordination_number": 4.24, "oxygen_bond_angstrom": 1.779, "share_of_its_oxygens_on_Si": 0.33, "share_of_its_oxygens_on_Hf": 0.47}, "W": {"effective_coordination_number": 4.22, "oxygen_bond_angstrom": 1.804, "share_of_its_oxygens_on_Si": 0.06, "share_of_its_oxygens_on_Hf": 0.67}}, "Si_O_Si_bridges": 43, "oxygens_on_one_Si": 10, "O_O_bonds": 0}, "structure_from_the_learned_potentials": {"cell_angstrom": [10.5, 10.5, 30.0], "elements": "O O O O O Si O Si O O O O Si O Si O Si O Si O O O O Si O Si Si Si O Si O O O Si O Si Si O Si Si O O Si O O Si O Si O O O O O O O Si Si O O O O Si O O O O O O Si O O Si O Hf O O O O Hf Hf O O Hf O O Hf O O Hf O Hf O O O O O Hf O Hf O O O O O O O Hf O O O Hf Hf Hf O O Hf O Hf Hf O O O Hf Hf Hf O O O O O O Hf Hf Hf O O Hf O O O O O O Hf O O O O O O O O O O O Al W O Al O W W O W Al O O O O Al", "tags": "00010111010101100110000000010110111000000010110111001100010111111011110112222121121122112121222212112222122121122112121222111122211211121111121211111111111111111111111111", "positions_angstrom": [[1.98, 3.914, 8.046], [7.871, 2.614, 8.164], [5.545, 5.747, 6.668], [5.139, 8.124, 10.429], [4.013, 0.08, 6.088], [9.43, 1.407, 14.438], [4.865, 3.814, 11.164], [1.334, 5.137, 11.605], [9.98, 6.447, 5.286], [7.922, 4.54, 16.144], [4.756, 4.007, 8.436], [5.358, 10.371, 11.609], [0.583, 4.335, 8.776], [7.05, 9.882, 9.712], [2.625, 7.508, 13.083], [0.914, 9.46, 9.026], [7.845, 2.907, 6.549], [9.768, 2.707, 13.6], [1.928, 0.129, 9.632], [8.814, 4.104, 6.028], [8.344, 1.584, 5.714], [6.611, 7.559, 8.345], [1.002, 4.284, 5.632], [5.262, 9.753, 6.704], [1.362, 9.98, 6.512], [8.335, 0.04, 6.236], [10.143, 5.045, 6.127], [7.187, 4.479, 14.67], [5.351, 8.254, 6.081], [4.47, 5.576, 14.687], [8.042, 4.558, 13.288], [2.798, 0.661, 8.34], [0.017, 4.944, 12.517], [6.46, 0.629, 10.576], [3.764, 1.965, 12.878], [9.176, 7.733, 5.925], [5.084, 4.227, 6.866], [10.095, 8.07, 7.221], [2.203, 3.553, 6.458], [0.196, 9.522, 7.577], [6.27, 3.27, 6.298], [4.989, 9.603, 8.291], [4.244, 9.198, 11.254], [9.394, 0.018, 7.491], [7.488, 1.013, 11.735], [5.649, 3.491, 9.75], [2.123, 1.965, 6.153], [3.797, 3.537, 12.354], [8.985, 6.67, 14.544], [7.172, 4.122, 9.815], [6.756, 10.362, 6.575], [8.835, 9.25, 5.307], [2.134, 6.503, 11.929], [3.738, 8.578, 12.621], [10.26, 2.956, 8.948], [2.582, 0.539, 6.74], [6.294, 7.138, 6.798], [3.011, 9.745, 10.466], [7.734, 7.048, 6.117], [3.471, 6.748, 14.215], [9.048, 3.252, 11.094], [9.302, 3.872, 12.569], [4.048, 4.303, 13.77], [2.333, 3.895, 11.825], [1.28, 1.244, 10.529], [10.331, 5.324, 7.729], [5.797, 1.842, 9.758], [0.842, 5.208, 10.085], [8.618, 3.232, 9.512], [9.539, 1.88, 16.097], [3.7, 4.014, 6.05], [5.998, 8.743, 9.208], [5.242, 2.063, 21.122], [1.785, 7.356, 23.186], [5.283, 0.673, 24.714], [0.035, 0.987, 22.887], [5.282, 3.48, 24.652], [4.085, 7.082, 18.933], [8.786, 2.106, 23.181], [0.991, 9.414, 15.178], [7.171, 0.325, 19.794], [1.783, 0.674, 24.709], [3.658, 1.019, 20.361], [7.932, 0.823, 14.369], [5.286, 8.733, 24.66], [5.286, 7.357, 23.19], [0.776, 4.57, 16.2], [4.491, 9.2, 17.098], [3.536, 10.022, 24.285], [9.332, 6.378, 17.492], [0.037, 10.024, 24.283], [0.827, 2.909, 18.454], [3.534, 0.988, 22.894], [8.785, 5.921, 24.711], [5.28, 5.92, 24.714], [7.039, 8.765, 22.709], [5.2, 7.346, 17.178], [0.035, 6.24, 22.892], [7.067, 8.888, 20.525], [5.448, 7.394, 21.072], [1.783, 5.92, 24.707], [3.534, 6.24, 22.891], [1.781, 3.48, 24.646], [7.034, 6.241, 22.898], [4.672, 1.686, 16.029], [3.528, 3.51, 22.696], [0.032, 4.769, 24.276], [2.427, 9.917, 19.684], [0.034, 8.76, 22.705], [6.428, 5.944, 18.115], [0.12, 3.188, 20.324], [3.531, 4.77, 24.278], [5.284, 2.106, 23.185], [8.9, 2.348, 21.098], [4.416, 1.382, 18.663], [7.036, 10.023, 24.29], [6.948, 0.731, 16.85], [1.784, 2.105, 23.178], [5.615, 10.37, 18.148], [1.788, 8.731, 24.655], [8.783, 3.482, 24.65], [0.03, 3.511, 22.693], [0.921, 2.536, 16.589], [8.046, 4.747, 18.116], [0.077, 6.603, 20.342], [9.325, 10.401, 18.123], [7.033, 3.514, 22.698], [7.035, 0.991, 22.9], [8.786, 8.732, 24.663], [0.224, 8.432, 19.223], [6.496, 8.509, 18.695], [7.033, 4.771, 24.282], [7.112, 2.336, 20.344], [3.489, 8.312, 20.399], [1.835, 7.391, 21.078], [8.79, 0.674, 24.711], [5.468, 5.721, 19.869], [0.277, 0.876, 20.044], [6.873, 4.286, 19.883], [4.889, 9.842, 20.394], [9.558, 4.874, 19.656], [3.543, 8.764, 22.704], [8.136, 2.661, 18.45], [8.786, 7.36, 23.191], [1.208, 7.651, 16.32], [4.037, 4.504, 20.04], [1.331, 8.252, 13.677], [1.273, 4.835, 20.867], [8.691, 7.562, 20.896], [0.162, 0.426, 14.242], [2.88, 10.198, 14.827], [6.792, 7.904, 15.99], [4.302, 5.77, 16.291], [6.468, 3.056, 14.709], [6.089, 5.691, 14.465], [8.486, 1.262, 17.465], [3.699, 1.244, 14.598], [2.315, 2.302, 15.203], [6.4, 1.463, 15.309], [5.506, 0.415, 14.157], [8.152, 8.131, 14.849], [0.534, 6.17, 17.026], [2.119, 2.398, 20.971], [0.504, 10.162, 18.809], [6.844, 0.03, 13.044], [1.297, 6.097, 18.593], [7.494, 8.888, 13.329], [9.444, 9.11, 15.624], [1.217, 0.273, 17.159], [2.822, 4.083, 21.116]]}, "structure_after_r2SCAN": {"cell_angstrom": [10.5, 10.5, 30.0], "elements": "O O O O O Si O Si O O O O Si O Si O Si O Si O O O O Si O Si Si Si O Si O O O Si O Si Si O Si Si O O Si O O Si O Si O O O O O O O Si Si O O O O Si O O O O O O Si O O Si O Hf O O O O Hf Hf O O Hf O O Hf O O Hf O Hf O O O O O Hf O Hf O O O O O O O Hf O O O Hf Hf Hf O O Hf O Hf Hf O O O Hf Hf Hf O O O O O O Hf Hf Hf O O Hf O O O O O O Hf O O O O O O O O O O O Al W O Al O W W O W Al O O O O Al", "tags": "00010111010101100110000000010110111000000010110111001100010111111011110112222121121122112121222212112222122121122112121222111122211211121111121211111111111111111111111111", "positions_angstrom": [[1.98, 3.914, 8.046], [7.871, 2.614, 8.164], [5.545, 5.747, 6.668], [5.176, 8.108, 10.456], [4.013, 0.08, 6.088], [9.438, 1.389, 14.494], [4.832, 3.739, 11.179], [1.3, 5.126, 11.63], [9.98, 6.447, 5.286], [7.97, 4.514, 16.202], [4.756, 4.007, 8.436], [5.349, 10.362, 11.624], [0.583, 4.335, 8.776], [7.049, 9.869, 9.727], [2.634, 7.492, 13.086], [0.914, 9.46, 9.026], [7.845, 2.907, 6.549], [9.769, 2.655, 13.614], [1.93, 0.135, 9.653], [8.814, 4.104, 6.028], [8.344, 1.584, 5.714], [6.611, 7.559, 8.345], [1.002, 4.284, 5.632], [5.262, 9.753, 6.704], [1.362, 9.98, 6.512], [8.335, 0.04, 6.236], [10.143, 5.045, 6.127], [7.209, 4.418, 14.732], [5.351, 8.254, 6.081], [4.479, 5.521, 14.698], [8.018, 4.455, 13.328], [2.798, 0.661, 8.34], [-0.018, 4.92, 12.549], [6.455, 0.617, 10.577], [3.704, 1.922, 12.958], [9.176, 7.733, 5.925], [5.084, 4.227, 6.866], [10.095, 8.07, 7.221], [2.203, 3.553, 6.458], [0.196, 9.522, 7.577], [6.27, 3.27, 6.298], [4.989, 9.603, 8.291], [4.238, 9.178, 11.24], [9.394, 0.018, 7.491], [7.469, 1.009, 11.755], [5.634, 3.464, 9.747], [2.123, 1.965, 6.153], [3.776, 3.482, 12.376], [8.876, 6.613, 14.549], [7.156, 4.084, 9.848], [6.756, 10.362, 6.575], [8.835, 9.25, 5.307], [2.073, 6.51, 11.954], [3.723, 8.579, 12.625], [10.26, 2.956, 8.948], [2.582, 0.539, 6.74], [6.294, 7.138, 6.798], [3.029, 9.658, 10.4], [7.734, 7.048, 6.117], [3.52, 6.696, 14.172], [9.044, 3.221, 11.1], [9.292, 3.82, 12.571], [4.107, 4.226, 13.803], [2.314, 3.913, 11.921], [1.366, 1.209, 10.618], [10.331, 5.324, 7.729], [5.791, 1.818, 9.751], [0.836, 5.182, 10.107], [8.621, 3.222, 9.506], [9.507, 1.887, 16.16], [3.7, 4.014, 6.05], [5.994, 8.738, 9.207], [5.239, 1.998, 21.237], [1.766, 7.29, 23.296], [5.264, 0.607, 24.823], [0.016, 0.92, 22.997], [5.263, 3.414, 24.761], [4.089, 7.023, 19.001], [8.767, 2.04, 23.291], [1.016, 9.356, 15.261], [7.156, 0.257, 19.903], [1.764, 0.607, 24.818], [3.678, 0.938, 20.444], [7.959, 0.758, 14.4], [5.268, 8.667, 24.77], [5.267, 7.291, 23.3], [0.793, 4.501, 16.312], [4.473, 9.135, 17.21], [3.517, 9.956, 24.395], [9.359, 6.297, 17.574], [0.018, 9.958, 24.393], [0.781, 2.838, 18.519], [3.516, 0.922, 23.003], [8.766, 5.855, 24.821], [5.261, 5.854, 24.823], [7.02, 8.699, 22.818], [5.188, 7.274, 17.212], [0.016, 6.174, 23.001], [7.044, 8.837, 20.623], [5.424, 7.306, 21.18], [1.764, 5.854, 24.816], [3.516, 6.174, 23.001], [1.762, 3.414, 24.756], [7.015, 6.175, 23.008], [4.727, 1.534, 16.133], [3.509, 3.444, 22.806], [0.013, 4.703, 24.386], [2.427, 9.845, 19.778], [0.016, 8.694, 22.815], [6.406, 5.861, 18.148], [0.1, 3.121, 20.397], [3.512, 4.704, 24.387], [5.265, 2.04, 23.294], [8.868, 2.303, 21.197], [4.485, 1.317, 18.779], [7.017, 9.957, 24.399], [6.991, 0.633, 16.904], [1.765, 2.039, 23.287], [5.646, 10.299, 18.196], [1.769, 8.665, 24.765], [8.765, 3.416, 24.76], [0.011, 3.445, 22.802], [0.931, 2.433, 16.651], [8.038, 4.686, 18.163], [0.076, 6.541, 20.428], [9.333, 10.362, 18.193], [7.014, 3.448, 22.808], [7.016, 0.925, 23.01], [8.768, 8.666, 24.773], [0.209, 8.352, 19.31], [6.483, 8.43, 18.808], [7.014, 4.705, 24.392], [7.093, 2.29, 20.409], [3.475, 8.238, 20.467], [1.829, 7.322, 21.187], [8.771, 0.608, 24.82], [5.458, 5.674, 19.921], [0.263, 0.809, 20.153], [6.873, 4.247, 19.964], [4.877, 9.762, 20.538], [9.552, 4.809, 19.742], [3.525, 8.698, 22.813], [8.105, 2.594, 18.523], [8.767, 7.293, 23.301], [1.208, 7.605, 16.432], [4.05, 4.451, 20.179], [1.36, 8.214, 13.772], [1.261, 4.752, 20.981], [8.684, 7.487, 21.022], [0.239, 0.469, 14.451], [2.89, 10.166, 14.915], [6.784, 7.916, 16.081], [4.25, 5.744, 16.303], [6.495, 2.997, 14.861], [6.108, 5.634, 14.564], [8.505, 1.218, 17.514], [3.728, 1.202, 14.672], [2.413, 2.303, 15.367], [6.43, 1.374, 15.364], [5.517, 0.396, 14.176], [8.11, 8.103, 14.872], [0.566, 6.1, 17.133], [2.121, 2.321, 21.068], [0.497, 10.1, 18.913], [6.82, 0.004, 13.025], [1.317, 6.015, 18.712], [7.443, 8.856, 13.36], [9.45, 9.04, 15.619], [1.232, 0.232, 17.281], [2.81, 4.0, 21.211]]}, "run_times": ["melt and quench of 2 cells with the learned potential PET-MAD, 64 runs (170 atoms): 2,884 to 5,459 s each on 4 vCPUs (AMD EPYC).", "r²SCAN relaxation, 127 runs (170 atoms): 126 to 1,342 s each on 16 vCPUs (AMD EPYC, Intel Xeon).", "HSE06 single point, 4 runs (170 atoms): 478 to 1,537 s each on 16 vCPUs (AMD EPYC, Intel Xeon)."]}